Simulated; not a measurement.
{"material": "amorphous Hf₂Y₂O₇ on GaN", "family": "amorphous insulators on GaN and silicon carbide", "design": {"channel": "GaN", "host": "Y", "guest": "Hf", "share": 0.5, "nitrogen": 0}, "what": "one cell of amorphous Hf₂Y₂O₇", "formula": "Hf18Y18O63", "method": "Quenched from the melt with the learned potential PET-MAD, which also gave the vibrations, and relaxed with its cell in r²SCAN (our DFT code). The gap with vibrations is from one snapshot, so its difference from the gap at rest is noisy. A gap is at Γ. It passes over one filled level for every 20 anions, and up to as many empty ones that are spread over fewer than ten atoms. The optical permittivity is from r²SCAN in VASP.", "check_against_measurements": {"summary": "Barriers for holes were compared with 18 photoemission values from three groups, mostly of simple oxides on GaN. A change of insulator within one group's values was 0.63 eV off, against 1.03 eV for predicting no change, but among the metal oxides alone it was hardly better than predicting no change. Barriers for electrons failed the same check (1.6 eV off, no better than no change), and oxynitrides, the interface's own dipole and the other properties are unchecked.", "properties": {"barrier for holes": {"bar": "missed, with an error in a change of 0.63 eV, where 0.5 was allowed and predicting no change gives 1.03", "least_change_taken_as_resolved": "0.65 eV"}}, "failed": {"barrier for electrons": "an error in a change of 1.63 eV, against a bar of 0.50 and 1.60 for predicting no change"}}, "known_limit": "Against 12 measured cases on GaN and SiC, ten of this method's conduction edges were within about 0.8 eV, as often high as low. MgO's was about 3 eV too low, and that of an oxide of Al and Ti 1.5 eV too high. So a change in the barrier for electrons between insulators was no better than predicting none.", "caveats": ["By our own rule, a cell is partly crystallised if its cations' strongest Bragg peak is over half a perfect crystal's. Glassy ones have 0.15 to 0.4 of it, and some lie between.", "The hybrid's gaps of these glasses can miss those of real films by about 2 eV either way. Silica's is 9.9 eV against a measured 8.9 (Afanas'ev and Stesmans, 2000), and MgO's barriers on GaN are 2.3 eV for holes and 0.1 for electrons, against a measured 1.2 and 2.8 (Supardan and colleagues, 2019)."], "quench_ps": 14.1, "partly_crystallised": false, "density_g_cm3": 7.149, "optical_permittivity_zz": 4.01, "gap_ev": {"r2scan": 4.376, "hse06": 5.448, "dielectric_dependent_pbe0": 6.207, "dielectric_dependent_pbe0_with_vibrations": 6.054}, "cations": {"Hf": {"anions_around": 6.056, "median_bond_angstrom": 2.091}, "Y": {"anions_around": 6.5, "median_bond_angstrom": 2.288}}, "largest_force_left_ev_angstrom": 0.044, "structure_from_learned_potential": {"lattice_angstrom": [[11.054, 0.0, 0.0], [0.0, 11.054, 0.0], [0.0, 0.0, 11.054]], "sites_fractional": [["O", 0.3579, 0.275, 0.5657], ["Hf", 0.255, 0.1934, 0.1694], ["Hf", 0.2832, 0.1578, 0.8865], ["O", 0.04, 0.0342, 0.5295], ["O", 0.845, 0.1757, 0.0069], ["O", 0.9266, 0.078, 0.8057], ["O", 0.2477, 0.0368, 0.2741], ["Hf", 0.7787, 0.4613, 0.7414], ["O", 0.6182, 0.0197, 0.0481], ["O", 0.9376, 0.6786, 0.0822], ["Y", 0.9076, 0.6684, 0.5251], ["O", 0.8186, 0.2066, 0.2508], ["O", 0.9689, 0.0186, 0.2915], ["O", 0.7173, 0.9914, 0.3464], ["O", 0.3955, 0.5568, 0.1215], ["Hf", 0.9618, 0.144, 0.1559], ["O", 0.6744, 0.0471, 0.801], ["O", 0.1797, 0.2903, 0.761], ["Y", 0.6295, 0.1335, 0.2154], ["O", 0.942, 0.961, 0.0767], ["O", 0.6038, 0.327, 0.3564], ["Hf", 0.3913, 0.9613, 0.3791], ["O", 0.7061, 0.7391, 0.5275], ["O", 0.3218, 0.3219, 0.2727], ["Y", 0.4499, 0.8964, 0.0323], ["O", 0.945, 0.8005, 0.3797], ["O", 0.1093, 0.8277, 0.1925], ["O", 0.9239, 0.333, 0.7404], ["Y", 0.1183, 0.9195, 0.3845], ["Y", 0.8004, 0.3724, 0.3708], ["Hf", 0.2711, 0.6584, 0.5371], ["Y", 0.7203, 0.6622, 0.0313], ["O", 0.8057, 0.5125, 0.9153], ["O", 0.2333, 0.793, 0.6559], ["O", 0.2164, 0.2979, 0.0099], ["O", 0.5502, 0.4011, 0.6059], ["O", 0.1484, 0.5349, 0.1633], ["Hf", 0.6075, 0.5821, 0.539], ["O", 0.6999, 0.313, 0.8334], ["O", 0.6493, 0.5968, 0.737], ["O", 0.6165, 0.128, 0.5829], ["Y", 0.7878, 0.1742, 0.6931], ["Hf", 0.0842, 0.4532, 0.6774], ["O", 0.0969, 0.5912, 0.5231], ["Y", 0.9667, 0.686, 0.8503], ["Y", 0.1551, 0.4244, 0.3588], ["Hf", 0.006, 0.9552, 0.7], ["O", 0.2729, 0.7958, 0.3992], ["Y", 0.6306, 0.802, 0.3415], ["Y", 0.2764, 0.6944, 0.2161], ["O", 0.9553, 0.7885, 0.6704], ["Hf", 0.5003, 0.6774, 0.7975], ["O", 0.1248, 0.0978, 0.027], ["O", 0.771, 0.4899, 0.5404], ["Y", 0.4656, 0.4613, 0.2677], ["Y", 0.7907, 0.9759, 0.9426], ["O", 0.3124, 0.5539, 0.3779], ["O", 0.2594, 0.4993, 0.6439], ["O", 0.4129, 0.0977, 0.7712], ["O", 0.8354, 0.2238, 0.4983], ["Y", 0.5576, 0.1734, 0.9078], ["Hf", 0.9695, 0.5118, 0.1451], ["O", 0.579, 0.6011, 0.3628], ["Y", 0.1844, 0.1786, 0.5837], ["O", 0.3, 0.0128, 0.5355], ["Hf", 0.1444, 0.9075, 0.0163], ["O", 0.2913, 0.9611, 0.9071], ["Y", 0.2658, 0.4867, 0.9828], ["Hf", 0.3944, 0.3985, 0.7062], ["O", 0.2805, 0.7843, 0.0424], ["Hf", 0.9221, 0.8282, 0.2009], ["Hf", 0.5178, 0.2364, 0.4908], ["Hf", 0.3211, 0.9409, 0.7119], ["O", 0.4076, 0.3058, 0.8606], ["O", 0.9588, 0.4863, 0.3221], ["O", 0.1672, 0.0546, 0.743], ["O", 0.4599, 0.8601, 0.2341], ["Hf", 0.7691, 0.3494, 0.0167], ["O", 0.0579, 0.8608, 0.8705], ["O", 0.4797, 0.1185, 0.3514], ["Y", 0.0235, 0.2496, 0.892], ["O", 0.3952, 0.5416, 0.8361], ["O", 0.0895, 0.2454, 0.2392], ["O", 0.7731, 0.4782, 0.1524], ["O", 0.0905, 0.3408, 0.5266], ["Hf", 0.8575, 0.06, 0.4342], ["O", 0.5169, 0.8897, 0.4822], ["O", 0.9604, 0.3574, 0.0501], ["O", 0.798, 0.7839, 0.9014], ["O", 0.9276, 0.5593, 0.6988], ["O", 0.5459, 0.7325, 0.9638], ["O", 0.1048, 0.5242, 0.8582], ["O", 0.7454, 0.7853, 0.1825], ["Y", 0.6353, 0.9286, 0.6331], ["O", 0.4806, 0.8529, 0.7493], ["O", 0.3863, 0.1258, 0.0447], ["O", 0.8274, 0.9894, 0.6018], ["O", 0.6144, 0.282, 0.0774], ["O", 0.4477, 0.641, 0.6086]]}, "structure_after_r2scan": {"lattice_angstrom": [[11.382, 0.06, -0.011], [0.06, 11.003, -0.03], [-0.011, -0.03, 10.797]], "sites_fractional": [["O", 0.3599, 0.2773, 0.5722], ["Hf", 0.2524, 0.1926, 0.1723], ["Hf", 0.2836, 0.1636, 0.8838], ["O", 0.0395, 0.038, 0.5304], ["O", 0.8408, 0.1743, 0.0056], ["O", 0.9241, 0.0744, 0.8073], ["O", 0.2486, 0.0298, 0.269], ["Hf", 0.7838, 0.4636, 0.7394], ["O", 0.613, 0.0231, 0.0496], ["O", 0.9377, 0.6759, 0.0799], ["Y", 0.9107, 0.6651, 0.5182], ["O", 0.8211, 0.2027, 0.2553], ["O", 0.9718, 0.0182, 0.2915], ["O", 0.7181, 0.9932, 0.3505], ["O", 0.3865, 0.5498, 0.1224], ["Hf", 0.9625, 0.1462, 0.1559], ["O", 0.6724, 0.0496, 0.8027], ["O", 0.1669, 0.2876, 0.7641], ["Y", 0.6294, 0.137, 0.2209], ["O", 0.9394, 0.9643, 0.0738], ["O", 0.6024, 0.318, 0.3484], ["Hf", 0.39, 0.9565, 0.378], ["O", 0.7065, 0.7418, 0.5256], ["O", 0.3185, 0.3183, 0.2813], ["Y", 0.4498, 0.9009, 0.0326], ["O", 0.9543, 0.7993, 0.3781], ["O", 0.1094, 0.8259, 0.1869], ["O", 0.9196, 0.3317, 0.7444], ["Y", 0.1204, 0.9199, 0.3854], ["Y", 0.7936, 0.3759, 0.3666], ["Hf", 0.2698, 0.6547, 0.54], ["Y", 0.7266, 0.6633, 0.0306], ["O", 0.8132, 0.5131, 0.9162], ["O", 0.2395, 0.7901, 0.6616], ["O", 0.2179, 0.2974, 0.0127], ["O", 0.5512, 0.403, 0.5901], ["O", 0.1435, 0.5333, 0.1649], ["Hf", 0.6091, 0.5863, 0.538], ["O", 0.6974, 0.3182, 0.8295], ["O", 0.6475, 0.5948, 0.7415], ["O", 0.6157, 0.1307, 0.5827], ["Y", 0.7857, 0.1747, 0.695], ["Hf", 0.084, 0.4511, 0.6808], ["O", 0.1007, 0.5913, 0.5211], ["Y", 0.9681, 0.6873, 0.8501], ["Y", 0.1524, 0.4264, 0.3597], ["Hf", 0.0083, 0.9558, 0.7005], ["O", 0.2724, 0.7934, 0.399], ["Y", 0.6309, 0.8053, 0.3372], ["Y", 0.2717, 0.6905, 0.2139], ["O", 0.9624, 0.7883, 0.6641], ["Hf", 0.5037, 0.6796, 0.8043], ["O", 0.123, 0.0977, 0.03], ["O", 0.7682, 0.4942, 0.5388], ["Y", 0.4581, 0.4587, 0.2724], ["Y", 0.7832, 0.9765, 0.9484], ["O", 0.3113, 0.5514, 0.3796], ["O", 0.2552, 0.4969, 0.6498], ["O", 0.4117, 0.0986, 0.7699], ["O", 0.8314, 0.2285, 0.5011], ["Y", 0.5526, 0.1787, 0.9058], ["Hf", 0.9699, 0.508, 0.144], ["O", 0.5788, 0.6006, 0.3585], ["Y", 0.188, 0.1797, 0.5829], ["O", 0.2951, 0.0097, 0.5341], ["Hf", 0.1502, 0.909, 0.0158], ["O", 0.2916, 0.9641, 0.9069], ["Y", 0.2648, 0.4836, 0.978], ["Hf", 0.4033, 0.4158, 0.6983], ["O", 0.2862, 0.7868, 0.0419], ["Hf", 0.927, 0.8292, 0.1976], ["Hf", 0.5148, 0.2357, 0.4907], ["Hf", 0.3228, 0.9403, 0.7135], ["O", 0.4014, 0.3133, 0.8518], ["O", 0.9561, 0.4869, 0.3251], ["O", 0.1667, 0.0542, 0.744], ["O", 0.4631, 0.8585, 0.2332], ["Hf", 0.7699, 0.3473, 0.0147], ["O", 0.0626, 0.8587, 0.8709], ["O", 0.476, 0.1139, 0.3506], ["Y", 0.0201, 0.2376, 0.8891], ["O", 0.3969, 0.5496, 0.8421], ["O", 0.091, 0.243, 0.2442], ["O", 0.7783, 0.476, 0.1551], ["O", 0.0912, 0.339, 0.5276], ["Hf", 0.8586, 0.0646, 0.432], ["O", 0.5149, 0.8883, 0.484], ["O", 0.9601, 0.3474, 0.0542], ["O", 0.8, 0.7854, 0.897], ["O", 0.9296, 0.5578, 0.695], ["O", 0.5526, 0.7339, 0.9725], ["O", 0.1025, 0.5274, 0.8612], ["O", 0.7535, 0.7896, 0.1822], ["Y", 0.6383, 0.9312, 0.6315], ["O", 0.481, 0.8529, 0.7507], ["O", 0.3851, 0.1298, 0.044], ["O", 0.8273, 0.9907, 0.6003], ["O", 0.6183, 0.2847, 0.0746], ["O", 0.4456, 0.6251, 0.6117]]}, "run_times": ["r²SCAN and HSE06 on the channel's crystal in our DFT code (4 atoms): 11 s on 16 vCPUs (Intel Xeon).", "melt, quench and vibrations of the glass with PET-MAD, 6 runs (99 atoms): 831 to 927 s each on 4 vCPUs (Intel Xeon).", "r²SCAN relaxation of the glass in our DFT code, 6 runs (99 atoms): 112 to 301 s each on 16 vCPUs (AMD EPYC, Intel Xeon).", "levels of the glass in our DFT code, once with HSE06 and twice with dielectric-dependent PBE0, 6 runs (99 atoms): 342 to 863 s each on 16 vCPUs (AMD EPYC, Intel Xeon).", "melt and quench of the insulator on the channel with PET-MAD, 10 runs (276 atoms): 702 to 2,111 s each on 16 vCPUs (AMD EPYC, Intel Xeon).", "r²SCAN relaxation of the stack in our DFT code, 10 runs (366 atoms): 474 to 1,576 s each on 16 vCPUs (AMD EPYC, Intel Xeon)."]}